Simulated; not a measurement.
{"formula": "TiO2", "space_group": "I4_1/amd", "property": "quasiparticle band gap", "method": {"name": "G₀W₀ from r²SCAN with the DFT code's correction for the incomplete basis, without phonons or spin–orbit coupling", "program": "The DFT code, with the basis correction from", "known_error": "In our tests on 28 compounds of Ti, V or Cr, G₀W₀ from r²SCAN with the basis correction and the self-energy's diagonal alone missed 9 measured band gaps by 0.3 eV on average (by 6% in the median) and by 0.9 at worst, and was too wide in 7 and too narrow in 2. It lay from 0.27 eV below to 2.61 eV above the 19 measured optical gaps, which excitons can lower, and differed from them by 32% in the median. Spin–orbit coupling was included in 24 of those tests."}, "notes": ["Excitons absorb light below this gap: by some tens of meV in a covalent semiconductor, by up to several tenths of an eV in an oxide, and by 1 to 4 eV where molecular ions or separate groups, such as NO₂⁻ or VO₄³⁻, hold them.", "Coordinates of k are in the reciprocal axes of the conventional cell."], "structure": {"origin_choice": 2, "cell": {"a": 3.778, "c": 9.584}, "sites": [["Ti", "4a", 0, 0.75, 0.125], ["O", "8e", 0, 0.25, 0.0823]], "relaxed_in": "r²SCAN", "starting_structure": "a measured one from the Crystallography Open Database"}, "values": {"band_gap_eV": 3.55, "gap_type": "indirect", "valence_top_at": "near k = (0.42, 0.42, 0)", "conduction_bottom_at": "Γ", "least_direct_gap_eV": 3.9, "least_direct_gap_at": "near k = (0, 0, 0.5)", "numerical_error_eV": 0.25, "quasiparticle_weight_at_valence_top": 0.72, "quasiparticle_weight_at_conduction_bottom": 0.74, "gap_between_the_same_states_in_r²SCAN_eV": 2.53, "gap_between_the_same_states_with_bare_exchange_eV": 14.6}, "measured": ["The measured band gap is 3.47 eV, an indirect gap, at 20 K, by angle-resolved photoemission, on a single crystal doped by oxygen vacancies, taken here to be of the form with space group I4_1/amd (Baldini et al., Nature Communications, 2017).", "The measured least direct gap is 3.97 eV, at 20 K, by angle-resolved photoemission, on a single crystal doped by oxygen vacancies (Baldini et al., Nature Communications, 2017).", "A measured gap includes the effects of vibrations and of spin–orbit coupling, which usually narrow it, and an optical one is lower again by the exciton's binding. Where the gap is indirect, a value that isn't said to be direct or indirect may be the lowest direct gap.", "Measured: band gap 3.2 eV (anatase).", "Measured: smallest direct gap 3.5 eV (anatase).", "Measured: smallest direct gap 3.98 eV (anatase, experiment quoted from earlier work)."], "ground_state": {"method": "r²SCAN", "program": "dft", "energy_above_hull_meV_per_atom": 0, "band_gap_eV": 2.53, "magnetic_order": "none"}, "notes_on_the_results": {"notes": ["On 75 k-points, with the screening and the empty bands cut off at 100 eV, G₀W₀'s gap is an unconverged 3.61 eV between the final edge states. Extrapolating the mesh, from 32 and 75 points, changes that by 0.00 eV. The DFT code's own correction for the incomplete basis, taken from two further runs on that finer mesh, one without it and one with it and with the program's own choice of bands and screening cutoff, changes it by −0.06 eV. An edge lies between the mesh's points, where the correction is interpolated. The numerical error is about ±0.25 eV, mostly from the basis. The basis's share of that error isn't measured for this crystal, but is taken as 40% of the correction, and at least 0.25 eV.", "The compact d levels of Ti converge very slowly with the basis in GW, so where they form a band edge, the gap rests on the DFT code's correction for that basis, and may be off by a few tenths of an eV. Its accuracy isn't established for Ti, where the error may be larger.", "As is usual, this G₀W₀ takes only the self-energy's diagonal, and linearises the quasiparticle equation. The weights Z are from the runs without the basis correction.", "The DFT code gives the quasiparticle levels and their correction for the basis, and our own scripts extrapolate them in k-points and interpolate them onto a denser mesh of k-points."]}, "run_times": {"this_property": ["G₀W₀@r²SCAN quasiparticle energies with their ground state, 2 runs (6 atoms, 179 bands, 100 eV screening cutoff): 29 s (32 k-points) and 95 s (75 k-points) on 4 vCPUs (Intel Xeon).", "r²SCAN single point with band energies (6 atoms, 147 k-points, bands at 12 k-points): 2 s on 4 vCPUs (AMD EPYC).", "G₀W₀@r²SCAN quasiparticle energies without the basis correction, with their ground state (6 atoms, 75 k-points, 179 bands, 100 eV screening cutoff): 14 s on 4 vCPUs (Intel Xeon).", "G₀W₀@r²SCAN quasiparticle energies with the basis correction, with their ground state (6 atoms, 75 k-points, 146 bands, 101 eV screening cutoff): 14 s on 4 vCPUs (Intel Xeon).", "Together these used 10 vCPU-minutes."]}}